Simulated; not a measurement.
{"formula": "Tl2SeO4", "space_group": "Pnma", "property": "relaxed structure and ground state", "method": {"name": "RPBE", "program": "dft", "in_general": "The crystal is relaxed with density functional theory in a plane-wave PAW code, using RPBE, a GGA functional, with spin. DFT starts from a learned potential's guess (PET-MAD or PET-OMat) where that lies near the starting structure, and from the starting structure too where the guess goes far. A few collinear magnetic orders are tried wherever a moment survives, and the relaxation keeps the starting symmetry unless such an order lowers it. All this is at 0 K, for perfectly ordered crystals, without zero-point energy, spin–orbit coupling, a Hubbard U or long-range dispersion forces.", "caveats": ["Spin–orbit coupling, which is left out, may narrow this gap. In our tests on 202 insulators with thallium, pooled over methods from PBE and r²SCAN to hybrids and G₀W₀, it took 0.15 eV off the gap in the median, and up to 1.0."]}, "structure": {"cell": {"a": 8.222, "b": 6.137, "c": 15.685}, "sites": [["Tl", "4c", 0.1038, 0.25, 0.1618], ["Tl", "4c", 0.328, 0.25, 0.9226], ["Se", "4c", 0.3068, 0.25, 0.542], ["O", "4c", 0.3429, 0.25, 0.4367], ["O", "4c", 0.4752, 0.25, 0.6015], ["O", "8d", 0.1966, 0.0247, 0.5657]], "relaxed_in": "RPBE", "starting_structure": "a measured one from the Crystallography Open Database", "before_relaxation": {"space_group": "Pnma", "cell": {"a": 7.938, "b": 6.084, "c": 10.965}, "sites": [["Tl", "4c", 0.0017, 0.25, 0.2162], ["Tl", "4c", 0.3283, 0.25, 0.9164], ["Se", "4c", 0.2915, 0.25, 0.5784], ["O", "4c", 0.218, 0.25, 0.4399], ["O", "4c", 0.495, 0.25, 0.5768], ["O", "8d", 0.2202, 0.032, 0.6448]]}}, "values": {"volume_Å3_per_atom": 28.27, "density_g_per_cm3": 4.63, "formation_energy_eV_per_atom": -0.782, "band_gap_eV": 3.73, "least_direct_gap_eV": 3.78, "magnetic_order": "none"}, "measured": ["The calculation began from the structure of COD 1533173 (Journal of Solid State Chemistry 177, 1127, 2004)."], "notes_on_the_results": {"notes": ["Relaxed Tl₂SeO₄: space group Pnma, 28 atoms in the primitive cell, 28.27 Å³ per atom, 4.63 g/cm³", "Neighbours: Tl1 has 3 O (1 at 2.64 and 2 at 2.79 Å) [distorted TlO₃ trigonal pyramid; 2 more O at 3.28 Å]. Tl2 has 7 O (3 at 2.81 to 2.93 and 4 at 3.34 to 3.38 Å). Se has 4 O (1 at 1.67, 1 at 1.68 and 2 at 1.69 Å) [SeO₄ tetrahedron]. O1 has 1 Se at 1.68 Å and 1 Tl at 2.64 Å (Se–O–Tl 136°). O2 has 1 Se at 1.67 Å and 1 Tl at 2.93 Å (Se–O–Tl 139°). O3 has 1 Se at 1.69 Å and 3 Tl (1 at 2.79, 1 at 2.81 and 1 at 3.34 Å). The shortest Tl–Se distance is 3.67 Å.", "The strongest bonds, judged by their lengths, form chains, and the shortest contact between those is Tl–O at 3.34 Å.", "DFT ends in this structure both from the starting structure and from a learned potential's guess.", "Formation energy: −0.782 eV per atom, from hcp Tl (space group P6_3/mmc), trigonal Se (space group P3_121) and O₂ molecules.", "Magnetism: no moments survive from a start with parallel spins.", "Band gap (RPBE): 3.73 eV, indirect, from a point near k = (0, 0.21, 0) to a point near k = (0.47, 0.38, 0). The least direct gap is 3.78 eV, at a point near k = (0.45, 0.36, 0). Spin–orbit coupling, which is left out, may narrow this gap. In our tests on 202 insulators with thallium, pooled over methods from PBE and r²SCAN to hybrids and G₀W₀, it took 0.15 eV off the gap in the median, and up to 1.0. Here k is in the reciprocal axes of the conventional cell."]}, "run_times": {"this_calculation": ["The learned potential PET-MAD, first guess at the structure, which DFT may not use (28 atoms): 12 s on 4 vCPUs (AMD EPYC).", "RPBE single point, 2 runs (28 atoms, spin-polarised): 37 s (16 k-points) and 38 s (24 k-points) on 4 vCPUs (Intel Xeon).", "RPBE relaxation, 4 runs (28 atoms): from 22 s (12 k-points, 2 steps) to 2.5 min (16 k-points, 15 steps) on 4 vCPUs (Intel Xeon), summing to 4.3 min.", "RPBE relaxation (28 atoms, 48 k-points, 2 steps): 41 s on 16 vCPUs (Intel Xeon).", "RPBE single point with band energies, 3 runs (28 atoms, 12 k-points): from 13 s (bands at 36 k-points) to 25 s (bands at 82 k-points) on 16 vCPUs (Intel Xeon), summing to 57 s.", "Together these used 49 vCPU-minutes."]}}